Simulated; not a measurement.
{"formula": "NiTeF6", "space_group": "R-3", "property": "relaxed structure and formation energy", "method": {"name": "r²SCAN+U (U = 2.4 eV on Ni)", "program": "our DFT code", "known_error": "On oxides and halides with a U in our tests, it missed measured formation enthalpies by 0.03 eV per atom and volumes by 1% on average. Its competing phases and elements may have used any of our builds. Put on one zero, their energies agreed within 0.13 meV per atom in nine of ten, but about one magnetic run in fifty ended in another state."}, "notes": ["A learned potential took the relaxation's first steps, and DFT finished it. No distortion of lower symmetry was looked for, except any that an order of spins or orbitals brings, so the crystal may be unstable against one.", "The values with spin–orbit coupling rest on a further run, with no atom moved and the spins started along c. All the others leave it out. In our tests on six compounds, our DFT code and VASP differed by 0.01 eV per atom on average in the coupling's effect on the formation energy.", "The hull is built from a list of measured and predicted phases of these elements, in the same method. Most of those were relaxed by a learned potential and then loosely by DFT, which in a few left the potential's cell as it was.", "The energies of the metals with a U, and of O₂, F₂ and Cl₂, each have a shift that is fitted to measured formation enthalpies.", "In our tests on fluorides of Cr and Co, the method favoured the metal's higher valence by about 0.2 eV per metal atom, which bears on the energy above the hull.", "The formation energy is relative to Ni's fitted energy, trigonal Te and F₂'s fitted energy.", "Our list of phases has no other structure of this formula, so none was compared.", "Its gap is called direct or indirect in the zone of the magnetic cell, which is twice as large as the crystal's primitive cell and folds its bands.", "In our tests on five chlorides and bromides, the gap in r²SCAN with a U was up to 1.5 eV too narrow. We have tested no fluoride, whose gap may be several eV too narrow.", "r²SCAN+U can choose the wrong magnetic order, or give one to a crystal that really has none."], "structure": {"cell": {"a": 5.211, "c": 14.27}, "sites": [["Ni", "3a", 0, 0, 0], ["Te", "3b", 0, 0, 0.5], ["F", "18f", 0.0086, 0.3691, 0.7487]], "relaxed_in": "r²SCAN+U (U = 2.4 eV on Ni)", "before_relaxation": {"source": "a calculated one from the Alexandria database", "space_group": "R-3", "cell": {"a": 5.328, "c": 14.387}, "sites": [["Ni", "3a", 0, 0, 0], ["Te", "3b", 0, 0, 0.5], ["F", "18f", 0.0069, 0.3789, 0.7489]]}}, "values": {"formation_energy_eV_per_atom": -2.162, "energy_above_hull_meV_per_atom": 108, "band_gap_eV": 3.81, "gap_is_direct": false, "least_direct_gap_eV": 3.91, "density_g_per_cm3": 4.46, "volume_Å3_per_atom": 13.98, "magnetic_order": "antiferromagnetic", "kind_of_order_is_decided_in_this_method": true, "net_moment_μB_per_formula_unit": 0.0, "formation_energy_with_spin_orbit_eV_per_atom": -2.151, "band_gap_with_spin_orbit_eV": 3.72, "dimensions_of_bonding": 3, "is_polar": false, "nearest_neighbours_Å": {"Ni–F": 2.0, "Te–F": 2.08}, "neighbours": {"Ni": "6 F at 2.00 Å [NiF₆ octahedron]", "Te": "6 F at 2.08 Å [TeF₆ octahedron]", "F": "1 Ni at 2.00 Å and 1 Te at 2.08 Å (Ni–F–Te 140°)"}, "lowest_mixture_of_other_formulas": [{"formula": "TeF4", "space_group": "P2_12_12_1", "share_of_atoms": 0.625, "formation_energy_eV_per_atom": -2.248, "structure_is_from": "the Materials Project"}, {"formula": "NiF2", "space_group": "P4_2/mnm", "share_of_atoms": 0.375, "formation_energy_eV_per_atom": -2.309, "structure_is_from": "the Materials Project"}], "energy_above_that_mixture_meV_per_atom": 108}, "notes_on_the_results": {"notes": ["Through its 6 F, Ni shares corners with 6 Te. Through its 6 F, Te shares corners with 6 Ni.", "Occupations of the d shells' natural orbitals, out of 1 for each spin, with U = 2.4 eV on Ni: Ni, majority 1.00 × 3, 0.99 × 2 and minority 1.00 × 3, 0.10 × 2."]}, "run_times": {"relaxation_and_ground_state": ["The learned potential PET-OMat, first guess at the structure, which DFT may not use (8 atoms): 11 s on 4 vCPUs (Intel Xeon).", "Our DFT code, r²SCAN+U single point, 7 runs: from 5 s (8 atoms, 98 k-points, light settings) to 17 s (8 atoms, 7×7×7 k-mesh, spin-polarised) on 4 vCPUs (AMD EPYC), summing to 61 s.", "Our DFT code, r²SCAN+U single point, 4 runs (spin-polarised): from 8 s (16 atoms, 54 k-points, light settings) to 22 s (16 atoms, 256 k-points) on 16 vCPUs, summing to 47 s.", "Our DFT code, r²SCAN+U relaxation (8 atoms, 98 k-points, spin-polarised, 7 steps): 20 s on 4 vCPUs (AMD EPYC).", "Our DFT code, r²SCAN+U single point with band energies, 4 runs (16 atoms, spin-polarised): from 8 s (32 k-points, bands at 11 k-points) to 40 s (256 k-points, bands at 67 k-points) on 16 vCPUs, summing to 1.7 min.", "Our DFT code, r²SCAN+U+SOC single point with band energies (16 atoms, 32 k-points, bands at 11 k-points): 22 s on 16 vCPUs (AMD EPYC).", "Together these used 52 vCPU-minutes."]}}